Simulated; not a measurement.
{"fragment": "HI", "formula": "HI", "covered_by": "I*, 5 in the cell, or 5.1 a nm²", "face": "CsCl-type RuSi(110)", "about": "Part of a network of reactions for the thermal atomic layer deposition of RuSi on itself. The slab was cut from the crystal at rev-vdW-DF2's lattice (a = 2.931 Å), and is 6.3 Å thick, with its lowest 50% of atoms held and Ru and Si outermost. In rev-vdW-DF2 it had the lowest surface energy of 8 endings of 5 low-index faces that aren't polar, each in its smallest cell, at chemical potentials midway between those of the film's equilibria with its two neighbouring solids. In rev-vdW-DF2's tests of this slab with Cl, CO and an adatom, a finer k-mesh than the energies' moved an energy of adsorption by up to 0.03 eV (1.5%), a wider cell (where the site was the same) by 0.02 eV (1.1%), and more held layers by 0.04 eV (2.2%), where the percentages are of those energies' mean size. The film is taken to be this form of the crystal, though it may grow in another, or be amorphous.", "method": "Plane-wave PAW DFT in our DFT code. rev-vdW-DF2 made the structures and vibrations, from starts that learned potentials proposed, and r²SCAN+rVV10, optB88-vdW and RPBE are single points on those structures. optB88-vdW is close kin to rev-vdW-DF2, so their agreement shows little. RPBE has no dispersion, so it binds large fragments too weakly, to the slab and to each other. A star marks what is adsorbed. Energies are electronic, with no zero-point energy unless they say so. PET-MAD ran with D3 dispersion. The slab is Ru32Si32, with its lowest 32 atoms held, in a cell of 0.97 nm² by 25 Å, with a dipole correction. Its k-mesh is 2×2 shifted for structures and 3×3 for energies, which are extrapolated from a Gaussian smearing of 0.2 eV. Each energy had a search for lower electronic states. rev-vdW-DF2's also tested for a magnet, and the other methods have spin only where it found one. In a bond or a structure the slab's atoms are marked (s) and the layer's (l), and z is from the slab's highest atom under the layer alone. Atoms count as bonded within 1.22 times the sum of their covalent radii plus 0.1 Å, and hollows of different stacking aren't told apart. Wavenumbers are with the slab held still, so by the reduced mass the stretch of a bond to one of its atoms is too low, by up to about half where that atom is much the lighter. The layer is held still too, so the stretch of a heavy atom's bond to one of its light atoms can be several times too low. The layer's copies are spectators, and whatever the equation names is added to them. Every structure has that same count, which stay whole on the slab but are arranged anew, and its energy is taken against the layer alone, as its own search arranged it, which needn't be the lowest way. What is added can squeeze the spectators into the rest of a small cell, which can cost more than on a wide face at this coverage. Only a metal atom that is added, bare or in a complex, may bond to spectators, and not if one of its ligands is their like. Any other bond to one counts as another species, and so as another step. Whether such a layer would form, or last at a process's temperature, isn't tested here.", "the_layer_alone_in_rev-vdW-DF2": {"copies_by_their_bonds": {"I to 2 Ru and 1 Si": 3, "I to 1 Ru": 1, "I to 1 Ru and 1 Si": 1}}, "known_errors": ["Against 9 binding energies of H, O and small molecules on Ru, Rh and Ir, derived from measurements, the mean absolute error was 0.33 eV (29% of the mean size) in rev-vdW-DF2, 0.49 (43%) in r²SCAN+rVV10, 0.33 (29%) in optB88-vdW and 0.29 (25%) in RPBE. In rev-vdW-DF2, all of them were too strong. RPBE's error is mostly that of NH₃ and two alkanes, which it binds too weakly or not at all. In rev-vdW-DF2, 7 differences between them of over 0.2 eV (0.61 on average) were 25% off, and 100% had the right sign. So rev-vdW-DF2 missed our pass mark (0.2 eV and 25%, with differences under 50% off and 85% right in sign). Trends between faces are barely tested. No measured case had a halogen, a precursor or a large ligand, or was on Mo or a compound.", "That check is of clean faces. Among spectators only two values were checked, water's binding among O on Ru and CO's barrier to burning among O on Rh (with 0.44 of a layer, against the measured 0.5), and the mean absolute error was 0.18 eV (20% of the mean size) in rev-vdW-DF2, 0.33 (37%) in r²SCAN+rVV10, 0.18 (21%) in optB88-vdW and 0.27 (30%) in RPBE. These are too few for a pass.", "A lower arrangement may exist. A fragment that is no step's reactant has seldom had such a start.", "Of 161 random states and tops on covered faces, a search twice as long from another seed found one lower by over 0.1 eV for 29 (18%), by 1.12 eV at most, and only a higher one for 25. It found one for 1 of the 2 that had none.", "In 14 random cases with no spin in the narrower cells, VASP's r²SCAN+rVV10 gave the saddles' heights over their two ends within 0.008 eV of this program's on average (1.0% of their mean size), and 0.04 eV at worst."], "search": "The learned potential PET-MAD relaxed 72 starts, and then 32 changes to the lowest. Some were set aside, as it bonded to a spectator (25 starts); it broke up (8 starts). Another learned potential relaxed the lowest again. DFT relaxed 5 of the proposed structures.", "reaction": "HI(g) → HI*", "its_energy_eV": {"covered": {"rev-vdW-DF2": -0.48, "r²SCAN+rVV10": -0.52, "optB88-vdW": -0.53, "RPBE": 0.35, "range": "0.88 eV, 187% of their mean size (0.05 eV without RPBE)", "signs": "differ, but only by RPBE's"}, "clean": {"rev-vdW-DF2": -0.56, "r²SCAN+rVV10": -0.65, "optB88-vdW": -0.55, "RPBE": -0.01}}, "rise_from_the_clean_face_eV": {"rev-vdW-DF2": 0.09, "r²SCAN+rVV10": 0.13, "optB88-vdW": 0.02, "RPBE": 0.37, "range": "0.35 eV, 230% of their mean size (0.11 eV without RPBE)", "signs": "too near zero to tell"}, "in_rev-vdW-DF2": {"bonded": "I to 1 Ru", "bonded_on_the_clean_face": "I to 1 Ru", "bonds_to_the_slab_Å": {"I1–Ru(s)": [2.77]}, "own_bonds_Å": {"I1–H2": 1.68}, "bader_charge_e": 0.14, "bader_charges_e": {"I1": 0.19, "H2": -0.05}, "work_function_eV": {"the_layer_alone": 5.14, "with_it": 5.08}, "wavenumbers_cm-1": "55 72 96 326 513 1837", "to_the_nearest_spectators_Å": ["H2–I(l) 2.60", "I1–I(l) 3.47", "I1–I(l) 4.06"], "structure_Å": "I1 0.00 0.00 2.65; H2 0.98 1.36 2.70; Ru(s) 0.03 -0.21 -0.11; I(l) 2.26 3.57 2.22; I(l) -2.07 -2.78 2.54; I(l) -3.22 2.48 2.54"}, "run_times": ["a search for a fragment's layers with the learned potential PET-MAD (74 atoms): 927 s on 16 vCPUs (AMD EPYC).", "anneals by molecular dynamics, and relaxations with a learned potential, and not DFT (69 atoms): 64 s on one shared H100.", "relaxations with a learned potential, and not DFT, 2 runs (69 to 71 atoms): 1 to 2 s each on one shared H100.", "rev-vdW-DF2 relaxation of a slab in our DFT code, 9 runs (69 to 71 atoms): 42 to 87 s each on 16 vCPUs (AMD EPYC).", "rev-vdW-DF2 single point on a slab in our DFT code, with a search for lower electronic states, 4 runs (69 to 71 atoms): 22 to 209 s each on 16 vCPUs (AMD EPYC).", "a search for a fragment's poses with the learned potential PET-MAD (66 atoms): 228 s on 16 vCPUs (AMD EPYC).", "a search for a fragment's poses among spectators with the learned potential PET-MAD (71 atoms): 146 s on 16 vCPUs (AMD EPYC).", "r²SCAN+rVV10 single point on a slab in our DFT code, with a search for lower electronic states, 2 runs (69 to 71 atoms): 140 to 241 s each on 16 vCPUs (AMD EPYC, Intel Xeon).", "optB88-vdW single point on a slab in our DFT code, with a search for lower electronic states, 2 runs (69 to 71 atoms): 55 to 82 s each on 16 vCPUs (Intel Xeon).", "RPBE single point on a slab in our DFT code, with a search for lower electronic states, 2 runs (69 to 71 atoms): 27 to 40 s each on 16 vCPUs (AMD EPYC).", "rev-vdW-DF2 force constants of an adsorbate by finite differences in our DFT code (71 atoms): 145 s on 16 vCPUs (AMD EPYC)."]}